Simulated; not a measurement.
{"formula": "Pd2PTe2", "space_group": "P6_3/mmc", "property": "band gap", "method": {"name": "HSE06, without phonons or spin–orbit coupling", "program": "dft", "known_error": "In our tests HSE06 closed several narrow gaps, of up to 0.3 eV, and an optical one of 0.75 eV. A zero can also be false where the real crystal has a lower symmetry."}, "notes": ["The calculation keeps the crystal's symmetry, so it could miss a gap that needs orbitals or charges to order, or atoms to pair."], "values": {"band_gap_eV": 0.0, "band_gap_with_spin_orbit_eV": null}, "structure": {"cell": {"a": 3.877, "c": 15.957}, "sites": [["P", "2c", "1/3", "2/3", 0.25], ["Pd", "4e", 0, 0, 0.167], ["Te", "4f", "1/3", "2/3", 0.5775]], "relaxed_in": "r²SCAN+rVV10", "starting_structure": "a guess, made by putting other elements into a known structure and scaling its cell"}, "ground_state": {"method": "r²SCAN+rVV10", "program": "dft", "energy_above_hull_meV_per_atom": 165, "band_gap_eV": 0.0, "band_gap_with_spin_orbit_eV": 0.0, "magnetic_order": "none"}, "notes_on_the_results": {"notes": ["HSE06 with spin–orbit coupling wasn't run, since so plain a metal would have no gap with it either."]}, "run_times": {"this_property": ["HSE06 single point with band energies (10 atoms, 98 k-points, bands at 3 k-points): 33 s on 16 vCPUs (AMD EPYC).", "HSE06 single point (10 atoms, 98 k-points): 21 s on 16 vCPUs (AMD EPYC).", "Together these used 14 vCPU-minutes."]}}